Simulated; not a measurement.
{"formula": "LaMg2SnN", "space_group": "P4/mmm", "property": "electric field gradients and quadrupole couplings", "method": {"name": "r²SCAN", "program": "dft", "known_error": "In our tests on 74 crystals, 83 quadrupole couplings of various elements lay typically 10% from the measured ones, and within 25% four times in five, though small ones can be far off."}, "notes": ["The gradients are for atoms at rest. Vzz is the tensor's principal value of largest size. A coupling is the size of eQVzz/h, for the isotope's tabulated quadrupole moment Q (Stone, IAEA, INDC(NDS)-0833, 2021).", "Spin–orbit coupling is left out, which can move the gradients at and beside Sn. In our tests it moved some heavy elements' by next to nothing, and Bi's in Bi₂Se₃ by over half."], "caution": "Some of these results are doubtful; see the notes after them.", "structure": {"cell": {"a": 4.56, "c": 4.985}, "sites": [["La", "1a", 0, 0, 0], ["Mg", "2e", 0, 0.5, 0.5], ["Sn", "1c", 0.5, 0.5, 0], ["N", "1b", 0, 0, 0.5]], "relaxed_in": "r²SCAN", "starting_structure": "a calculated one from the Alexandria database"}, "values": {"sites": {"La": {"Vzz_1e21_V_per_m2": -23.7, "asymmetry": 0.0, "isotope": "139La", "quadrupole_coupling_size_MHz": 118, "highest_NQR_line_MHz": 25.3}, "Mg": {"Vzz_1e21_V_per_m2": -2.66, "asymmetry": 0.37, "isotope": "25Mg", "quadrupole_coupling_size_MHz": 12.8, "highest_NQR_line_MHz": 3.75}, "Sn": {"Vzz_1e21_V_per_m2": 12.3, "asymmetry": 0.0}, "N": {"Vzz_1e21_V_per_m2": -6.38, "asymmetry": 0.0, "Vzz_axis": "along c (towards a neighbouring La)", "isotope": "14N", "quadrupole_coupling_size_MHz": 3.15, "highest_NQR_line_MHz": 2.37}}}, "ground_state": {"method": "r²SCAN", "program": "dft", "energy_above_hull_meV_per_atom": 96, "magnetic_order": "none"}, "notes_on_the_results": {"notes": ["By Löwdin's projections, N's p orbital along the axis of Vzz holds 1.59 electrons, and the two across it 1.50 each on average. These counts move charge from anions to cations, so they compare only between sites with like neighbours, and to about 0.03 electron. In our tests an imbalance of under 0.2 electron followed the gradient poorly.", "At La, Mg and Sn, a coarser mesh of k-points may change the gradient by up to a quarter, or by 0.04 × 10²¹ V/m² where it is small."]}, "run_times": {"this_property": ["r²SCAN single point with electric field gradients, 2 runs (5 atoms): 16 s (1,764 k-points) and 27 s (3,718 k-points) on 4 vCPUs (AMD EPYC).", "r²SCAN single point (5 atoms, 810 k-points): 12 s on 4 vCPUs (AMD EPYC).", "Together these used 3.7 vCPU-minutes."]}}